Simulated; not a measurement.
{"material": "amorphous SiO₂/largely crystalline HfO₂ with an oxide layer of 50% Ge and 50% Ra", "family": "dipole layers between amorphous silica and largely crystalline hafnia", "design": {"dopant": "Ra", "codopant": "Ge", "share": 50}, "added_cations_1e14_per_cm2": {"Ge": 3.63, "Ra": 3.63}, "method": "Learned potentials made this structure. NEP89 quenched the two films, and PET-MAD relaxed them, and then, with every mass set to 25 u, melted the middle of the stack at 5000 K, held it at 3200 K for 4.5 ps, cooled it to 1400 K in 9 ps and then to 100 K, and relaxed it. r²SCAN at 500 eV (PAW, Γ point, dipole correction) then relaxed it for up to 12 steps, towards 0.12 eV/Å. Atoms tagged 0 stayed where the potentials put them, and those tagged 2 moved as one body. The undoped stacks' and crystalline oxides' values were calculated beforehand in the DFT code, with the same PAW files. A threshold shift is the vacuum step of a blank, which is the same stack with a layer of HfO₂, less this stack's.", "check_against_measurements": "This method missed its check: for six elements, differences between mean shifts were 0.32 V off, where 0.25 was allowed and predicting no change gives 0.44. That supports a large change's direction, and not its size. The other quantities are unchecked. No measured shift was compared for Ge. No measured shift was compared for Ra.", "limits": "There is no silicon channel, gate metal or fixed charge, and the layer was put at the interface by hand. The potentials have no explicit long-range electrostatics. PET-MAD's energies favour large dipoles more than r²SCAN's do, so it probably exaggerates differences between layers. The slab's free faces can set its gap. The melt's height is fixed by an assumed volume for each oxide, which the added thickness mostly repeats.", "note": "This is one small glass. Its step scatters from glass to glass by 0.6 to 1.2 V, depending on the layer, so only the mean of many is a prediction. A state's shares are as the DFT code divides it among the atoms, and another division would give other shares.", "zero_of_the_shifts": "The blank only adds HfO₂ to HfO₂, which should shift nothing, yet its vacuum step lies 0.26 ± 0.05 V from that of the stack with no layer, for an unknown cause. So the zero of these shifts is unsure by about that much, and those from the blank were mostly more negative than the measured ones.", "threshold_shift_of_all_cells_V": {"mean": -0.895, "standard_error": 0.082, "cells": 118, "mean_from_the_stack_with_no_layer": -0.644}, "r2SCAN": {"vacuum_step_hafnia_less_silica_eV": -1.339, "slab_gap_eV": 3.759, "highest_filled_state_shares": {"O": 0.93, "Si": 0.0, "Hf": 0.04, "Ra": 0.02, "Ge": 0.0}, "lowest_empty_state_shares": {"O": 0.59, "Si": 0.05, "Hf": 0.08, "Ra": 0.05, "Ge": 0.23}, "threshold_shift_V": -0.664, "largest_force_left_eV_per_angstrom": 0.294, "dopants": {"Ge": {"effective_coordination_number": 3.92, "oxygen_bond_angstrom": 1.756, "share_of_its_oxygens_on_Si": 0.5, "share_of_its_oxygens_on_Hf": 0.29}, "Ra": {"effective_coordination_number": 6.12, "oxygen_bond_angstrom": 2.83, "share_of_its_oxygens_on_Si": 0.16, "share_of_its_oxygens_on_Hf": 0.63}}, "Si_O_Si_bridges": 43, "oxygens_on_one_Si": 10, "O_O_bonds": 0}, "structure_from_the_learned_potentials": {"cell_angstrom": [10.5, 10.5, 30.0], "elements": "O O Si O Si Si Si O O O O Si O O O O O O O Si O Si O Si O Si Si O O Si O Si O O O O O Si O O Si O Si Si O O Si O O O O Si Si O O O Si O Si O O O O O O O O Si O Si Si O Hf O O Hf O Hf O O Hf O Hf O O O O O Hf Hf O O Hf O O O O Hf O O Hf O O O O O O O Hf Hf O O O O Hf O Hf O Hf Hf O O Hf Hf Hf O O Hf O O Hf O Hf O O O O Hf O Hf O O O O Ra Ra O O O O O O O Ge O O Ge Ra O O Ra O Ge Ge", "tags": "01110001101101101001010101101101101111000100010111111011000110001001110122111111122221211221121121211211112212212122222112221121222221112211212111111111111111111111", "positions_angstrom": [[1.367, 3.552, 9.105], [3.215, 5.268, 10.065], [6.726, 5.078, 9.65], [7.44, 4.08, 10.718], [2.68, 0.043, 7.31], [1.785, 3.06, 7.609], [7.221, 2.867, 5.994], [6.927, 9.629, 11.989], [8.728, 7.913, 10.289], [1.906, 1.447, 7.542], [0.629, 5.452, 15.14], [6.984, 8.705, 13.382], [5.672, 4.278, 8.697], [2.198, 5.261, 17.119], [7.837, 7.372, 12.863], [3.459, 10.0, 8.656], [3.759, 0.645, 11.622], [0.466, 3.497, 6.684], [2.461, 7.602, 8.636], [2.644, 0.69, 12.809], [6.526, 1.433, 5.593], [1.726, 6.376, 15.961], [8.234, 2.994, 7.346], [9.039, 7.25, 11.776], [9.153, 5.465, 6.616], [4.121, 6.298, 10.956], [0.607, 2.7, 12.244], [6.089, 9.77, 6.827], [8.97, 0.041, 10.723], [7.31, 10.387, 10.587], [8.081, 5.749, 8.935], [9.829, 9.155, 10.533], [1.819, 3.566, 11.612], [5.876, 3.805, 6.207], [9.397, 5.669, 11.716], [10.26, 8.385, 11.973], [5.704, 5.995, 10.607], [2.582, 3.793, 10.203], [10.291, 7.312, 7.929], [7.688, 7.738, 7.404], [4.943, 3.433, 7.518], [0.998, 2.956, 16.197], [8.811, 6.591, 7.737], [9.366, 3.856, 6.464], [3.839, 0.305, 6.162], [3.851, 7.895, 10.705], [5.399, 0.698, 6.559], [3.844, 2.719, 10.105], [3.444, 6.047, 12.424], [7.903, 4.172, 13.305], [7.557, 9.119, 14.81], [3.627, 5.586, 13.94], [8.596, 4.24, 11.827], [5.242, 8.067, 8.617], [5.227, 2.71, 12.353], [2.786, 4.26, 14.466], [3.756, 8.474, 9.188], [8.5, 3.417, 5.074], [6.584, 8.789, 7.994], [6.179, 1.106, 10.509], [5.361, 8.297, 13.603], [1.533, 9.385, 7.014], [3.312, 3.668, 7.307], [7.314, 9.8, 9.043], [0.391, 3.209, 13.751], [0.505, 9.265, 9.406], [5.182, 1.82, 7.749], [1.212, 3.927, 14.903], [1.158, 1.14, 12.302], [4.801, 1.782, 11.055], [1.046, 8.33, 8.192], [3.13, 1.796, 13.938], [8.559, 9.707, 23.391], [5.061, 0.642, 24.918], [4.737, 1.848, 20.727], [1.41, 5.602, 19.437], [1.864, 9.562, 21.292], [3.486, 3.414, 20.854], [8.163, 4.266, 21.23], [7.223, 8.891, 18.649], [8.968, 0.203, 19.408], [10.306, 5.575, 23.11], [1.555, 4.456, 23.395], [3.309, 0.319, 23.107], [3.307, 5.566, 23.1], [3.54, 2.093, 17.065], [10.309, 0.324, 23.099], [8.15, 7.177, 20.853], [0.188, 2.711, 20.699], [6.809, 7.042, 24.492], [1.557, 0.641, 24.92], [1.456, 6.993, 21.011], [6.891, 2.357, 20.831], [1.554, 3.083, 24.869], [8.815, 0.932, 17.515], [2.945, 3.965, 19.058], [5.054, 3.084, 24.873], [6.835, 4.326, 17.505], [3.307, 3.04, 22.913], [6.606, 3.059, 19.014], [6.869, 5.704, 20.645], [8.556, 5.895, 24.926], [3.068, 6.741, 19.131], [0.073, 3.881, 19.064], [1.56, 4.35, 21.221], [2.05, 1.862, 20.828], [10.308, 8.298, 22.912], [6.808, 8.296, 22.908], [6.766, 8.888, 20.582], [10.309, 7.045, 24.497], [5.058, 5.893, 24.914], [5.204, 4.439, 21.261], [10.309, 3.048, 22.912], [8.878, 1.794, 20.792], [3.309, 7.04, 24.488], [3.308, 8.292, 22.904], [10.31, 1.791, 24.493], [6.81, 0.323, 23.101], [6.809, 1.789, 24.497], [3.342, 0.323, 20.727], [8.674, 9.55, 21.239], [8.559, 0.641, 24.919], [1.558, 9.706, 23.39], [3.308, 1.789, 24.497], [10.098, 7.912, 20.671], [4.895, 9.611, 21.337], [8.558, 8.336, 24.865], [3.289, 7.926, 20.706], [5.057, 8.334, 24.862], [8.56, 3.083, 24.867], [5.058, 4.451, 23.394], [6.809, 5.571, 23.103], [8.558, 4.458, 23.397], [2.776, 9.761, 13.596], [8.534, 3.587, 16.859], [6.902, 0.489, 19.998], [1.56, 8.335, 24.863], [5.06, 9.705, 23.391], [3.447, 9.52, 19.216], [10.039, 2.614, 17.543], [1.56, 5.894, 24.921], [10.226, 9.176, 19.139], [6.803, 3.044, 22.916], [10.241, 6.554, 19.152], [6.132, 0.713, 17.14], [1.868, 10.231, 17.172], [0.208, 1.362, 19.106], [5.975, 3.0, 15.024], [1.13, 7.706, 16.549], [4.866, 4.592, 17.068], [7.07, 5.848, 18.657], [5.382, 7.244, 20.54], [5.429, 0.471, 14.279], [6.674, 4.587, 14.44], [3.06, 6.697, 15.015], [5.202, 5.371, 14.001], [4.884, 2.098, 13.953], [4.923, 7.302, 17.388], [7.159, 5.555, 15.788], [9.66, 3.017, 11.591], [8.899, 7.609, 16.785], [4.142, 9.407, 16.081], [3.363, 3.77, 17.361], [4.372, 9.509, 14.369]]}, "structure_after_r2SCAN": {"cell_angstrom": [10.5, 10.5, 30.0], "elements": "O O Si O Si Si Si O O O O Si O O O O O O O Si O Si O Si O Si Si O O Si O Si O O O O O Si O O Si O Si Si O O Si O O O O Si Si O O O Si O Si O O O O O O O O Si O Si Si O Hf O O Hf O Hf O O Hf O Hf O O O O O Hf Hf O O Hf O O O O Hf O O Hf O O O O O O O Hf Hf O O O O Hf O Hf O Hf Hf O O Hf Hf Hf O O Hf O O Hf O Hf O O O O Hf O Hf O O O O Ra Ra O O O O O O O Ge O O Ge Ra O O Ra O Ge Ge", "tags": "01110001101101101001010101101101101111000100010111111011000110001001110122111111122221211221121121211211112212212122222112221121222221112211212111111111111111111111", "positions_angstrom": [[1.367, 3.552, 9.105], [3.26, 5.272, 10.074], [6.766, 5.041, 9.657], [7.553, 4.064, 10.707], [2.68, 0.043, 7.31], [1.785, 3.06, 7.609], [7.221, 2.867, 5.994], [7.0, 9.625, 11.902], [8.768, 7.932, 10.252], [1.906, 1.447, 7.542], [1.216, 5.526, 15.293], [7.125, 8.742, 13.294], [5.672, 4.278, 8.697], [2.865, 5.296, 17.237], [7.927, 7.374, 12.814], [3.459, 10.0, 8.656], [3.787, 0.684, 11.652], [0.466, 3.497, 6.684], [2.461, 7.602, 8.636], [2.752, 0.704, 12.912], [6.526, 1.433, 5.593], [2.361, 6.403, 16.101], [8.234, 2.994, 7.346], [9.115, 7.257, 11.726], [9.153, 5.465, 6.616], [4.197, 6.296, 10.944], [0.774, 2.743, 12.348], [6.089, 9.77, 6.827], [9.0, 0.096, 10.666], [7.338, 10.443, 10.551], [8.081, 5.749, 8.935], [9.834, 9.193, 10.523], [1.965, 3.542, 11.616], [5.876, 3.805, 6.207], [9.509, 5.691, 11.618], [10.291, 8.431, 11.945], [5.77, 5.988, 10.584], [2.633, 3.786, 10.179], [10.291, 7.312, 7.929], [7.688, 7.738, 7.404], [4.943, 3.433, 7.518], [1.53, 3.009, 16.209], [8.811, 6.591, 7.737], [9.366, 3.856, 6.464], [3.839, 0.305, 6.162], [3.874, 7.888, 10.693], [5.399, 0.698, 6.559], [3.883, 2.705, 10.046], [3.658, 6.073, 12.453], [8.175, 4.134, 13.284], [7.767, 9.324, 14.627], [4.067, 5.653, 13.932], [8.755, 4.239, 11.783], [5.242, 8.067, 8.617], [5.208, 2.802, 12.344], [3.274, 4.286, 14.438], [3.756, 8.474, 9.188], [8.5, 3.417, 5.074], [6.584, 8.789, 7.994], [6.206, 1.156, 10.518], [5.534, 8.351, 13.574], [1.533, 9.385, 7.014], [3.312, 3.668, 7.307], [7.314, 9.8, 9.043], [0.705, 3.405, 13.816], [0.505, 9.265, 9.406], [5.182, 1.82, 7.749], [1.696, 3.988, 14.925], [1.24, 1.16, 12.467], [4.82, 1.825, 11.082], [1.046, 8.33, 8.192], [3.222, 1.842, 14.004], [9.379, 9.795, 23.478], [5.881, 0.731, 25.005], [5.529, 1.927, 20.869], [2.181, 5.634, 19.533], [2.685, 9.641, 21.41], [4.292, 3.492, 20.924], [9.024, 4.388, 21.366], [8.162, 9.067, 18.771], [9.68, 0.227, 19.443], [11.126, 5.663, 23.196], [2.374, 4.544, 23.482], [4.129, 0.407, 23.193], [4.127, 5.655, 23.187], [4.192, 2.24, 16.808], [11.129, 0.412, 23.185], [8.914, 7.211, 20.895], [0.974, 2.756, 20.756], [7.628, 7.131, 24.578], [2.376, 0.729, 25.006], [2.236, 7.082, 21.068], [7.677, 2.42, 20.959], [2.374, 3.171, 24.956], [9.701, 0.849, 17.49], [3.657, 3.864, 19.099], [5.873, 3.173, 24.96], [7.476, 4.45, 17.569], [4.126, 3.129, 23.0], [7.385, 3.564, 19.375], [7.677, 5.676, 20.573], [9.376, 5.983, 25.012], [3.938, 6.634, 19.321], [0.791, 3.944, 19.133], [2.362, 4.414, 21.298], [2.854, 1.913, 20.915], [11.127, 8.386, 22.999], [7.627, 8.384, 22.995], [7.568, 8.928, 20.677], [11.128, 7.133, 24.584], [5.878, 5.982, 25.001], [5.96, 4.573, 21.375], [11.129, 3.136, 22.998], [9.659, 1.87, 20.849], [4.129, 7.128, 24.575], [4.128, 8.38, 22.991], [11.129, 1.879, 24.58], [7.629, 0.412, 23.188], [7.629, 1.877, 24.583], [4.146, 0.367, 20.798], [9.469, 9.607, 21.334], [9.379, 0.73, 25.006], [2.378, 9.794, 23.477], [4.128, 1.878, 24.584], [10.868, 7.964, 20.763], [5.703, 9.67, 21.425], [9.377, 8.425, 24.951], [4.105, 7.954, 20.794], [5.877, 8.423, 24.949], [9.38, 3.171, 24.953], [5.877, 4.54, 23.481], [7.629, 5.659, 23.19], [9.378, 4.546, 23.483], [2.961, 9.791, 13.709], [9.019, 3.387, 16.957], [7.675, 0.602, 20.102], [2.38, 8.423, 24.95], [5.879, 9.794, 23.477], [4.202, 9.491, 19.328], [10.694, 2.668, 17.628], [2.38, 5.982, 25.007], [11.009, 9.228, 19.246], [7.623, 3.133, 23.002], [11.007, 6.593, 19.252], [7.195, 0.668, 16.428], [2.445, 10.318, 17.307], [0.95, 1.437, 19.167], [6.225, 3.052, 14.945], [1.828, 7.735, 16.728], [5.526, 4.725, 17.206], [7.9, 6.048, 18.567], [6.231, 7.308, 20.554], [5.576, 0.589, 14.095], [7.006, 4.61, 14.45], [3.633, 6.715, 15.094], [5.647, 5.473, 13.843], [4.958, 2.234, 14.0], [5.613, 7.503, 17.511], [7.692, 5.503, 15.757], [9.849, 3.033, 11.64], [9.682, 7.579, 17.105], [4.662, 9.501, 16.095], [4.043, 3.833, 17.385], [4.614, 9.59, 14.385]]}, "run_times": ["melt and quench of 2 cells with the learned potential PET-MAD, 64 runs (164 atoms): 2,034 to 4,594 s each on 4 vCPUs (AMD EPYC, Intel Xeon).", "r²SCAN relaxation, 128 runs (164 atoms): 271 to 3,019 s each on 16 vCPUs (AMD EPYC, Intel Xeon).", "HSE06 single point, 4 runs (164 atoms): 438 to 837 s each on 16 vCPUs (AMD EPYC, Intel Xeon)."]}